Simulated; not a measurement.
{"film": "TiAl", "face": "γ-TiAl(110)", "precursor": "Ti(C6H6)2", "co_reactants": ["AlI3", "H2"], "abbreviations": {"C6H6": "benzene, C6H6"}, "about": "A calculated cycle of thermal atomic layer deposition (ALD), in growth on one face of the film itself, so it says nothing of nucleation on another material. Its values are calculated, and use a measurement only where they say so. The precursor and the process may never have been tried, and volatility wasn't calculated. * marks an adsorbed species, (g) a gas and (s) a solid. Formulas show which atoms are joined, and no multiple bonds.", "caveat": "In rev-vdW-DF2's tests of this slab with Cl, CO and an adatom, a finer k-mesh than the energies' moved an energy of adsorption by up to 0.02 eV (1.3%), a wider cell (where the site was the same) by 0.02 eV (1.4%), and more held layers by 0.09 eV (6.0%), where the percentages are of those energies' mean size. The film is taken to be this form of the crystal, though it may grow in another, or be amorphous. The clean slab has no moment in rev-vdW-DF2, but r²SCAN+rVV10 has a magnetic state that is 5 meV an atom lower, which isn't used.", "series": ["Thermal ALD on γ-TiAl(110) with AlI3 and then H2, in which the metal's precursor changes", "Thermal ALD on γ-TiAl(110) from Ti(C6H6)2, in which the co-reactant changes", "Thermal ALD from Ti(C6H6)2 and AlI3 and then H2, in which the film or its face changes"], "conditions": "Ti(C6H6)2 at 10 Pa for 2 s, then AlI3 at 100 Pa for 10 s, then H2 at 100 Pa for 10 s, each followed by 5 s in vacuum. Single AlI3 units are in equilibrium with larger molecules, which are taken to land as such units with no barrier.", "method": {"slab": "The slab was cut from the crystal at rev-vdW-DF2's lattice (a = 2.808, c = 4.064 Å), and is 8.4 Å thick, with its lowest 57% of atoms held and Al outermost. Its indices are those of the usual four-atom cell, whose a is √2 times that one. In rev-vdW-DF2 it had the lowest surface energy, by only 1 to 3%, of 8 endings of 5 low-index faces that aren't polar, each in its smallest cell, at chemical potentials midway between those of the film's equilibria with its two neighbouring solids.", "dft": "Plane-wave PAW DFT in our DFT code. Each adsorbed fragment and each step was calculated alone on a slab about 11 to 14 Å wide. Learned potentials proposed poses and paths, and rev-vdW-DF2 gave the structures and the adsorbates' harmonic vibrations. r²SCAN+rVV10, optB88-vdW and RPBE are single points on those. optB88-vdW is close kin to rev-vdW-DF2, so their agreement shows little. RPBE has no dispersion, and can leave a molecule unbound on those structures, which acts as a false barrier to its landing, so its kinetics means little for bulky precursors. r²SCAN+rVV10 would make this slab a magnet, so for states with a moment it ran without spin, and rev-vdW-DF2's change with spin was added. ", "network": "The steps were listed by rule: the loss of each ligand, the scissions of small fragments, chosen transfers of H and of ligands, and the ways to volatile products. A step outside that list may be faster. A metal complex or silane that any of our cycles doses is taken only in the pose in which it lands, even where a step makes it on the face. Some have a form that is lower by 0.2 to about 2 eV, so such a step can be far too slow. A larger ligand breaks down only by the one or two routes that a rough search with the learned potential PET-MAD found easiest, and takes H in one order. That choice matters: for one Ru precursor, adding other cycles' carbon fragments cut the growth 7 to 600 times, and the precursor's own deposition thousands of times. The co-reactant by itself runs on all this cycle's steps, which depend on the precursor's ligands, so its own deposit, and whether growth counts as self-limited, can differ greatly between cycles on one face.", "rates": "Harmonic transition-state theory, on the adsorbates' own modes less a saddle's lowest, with those under 50 cm⁻¹ raised to that, and ideal gases with their full entropy. There's no tunnelling, and equivalent paths count once. Diffusion and a molecule's landing in its adsorbed state are assumed to have no barrier. An atom joins or leaves a solid, with no barrier, as a bare adatom. On a flat face a lone one usually lies well above the solid, so the last ligand may leave more easily at a real step or island. A metal atom can also do so with one of the face's O, as at a kink, and in a further run with one halogen. Either can give etching, which may or may not be real. Where DFT's layers of a compound film's own elements, or of Al or Zn, gather into islands, atoms also pass straight between those and the solids, which can speed etching as well as growth, though a step's values are a lone adatom's. Other atoms first have to leave theirs.", "simulation": "Our own mean-field rate equations, with 15 sites a nm² and nothing fitted to measurements, ran from the clean face for up to 100 cycles. Residues can go on building up for thousands, so even a growth that isn't marked as still changing may later fall, or stop. By-products never return, one with a metal, Si or B but no C or H leaves no faster than its vapour pressure in that functional allows (where it isn't also a reactant, and the calculated solids and 100 Pa of O2 can make it up; RPBE's is often many powers of ten above the others', and can give false etching), and the face keeps its structure. In a cycle, residues stay on top and block the face, and a solid that their chemical potentials favour is only noted. The precursor was also run by itself, on the steps that all its cycles on this face share, and once more with its metal's carbides, nitrides, oxides and phosphides free to grow and one atomic layer of the film within reach. Any carbon of its own can also become graphite, with no barrier, in a third such run, and in no other. In those three its own O, and its N except on a nitride, are crowded as its other fragments are. No other solid has a surface of its own, so the model can miss the growth of an oxide that ends a real window. The cycles ended sooner only where they repeated exactly, or were very slow to integrate. Any others are marked as still changing if their deposit varied by over 5% plus 0.005 atoms a nm² in the last 30, unless they swing. A swing's mean can depend on the time steps. The metal and each calculated compound of the film's two elements can grow, with no barrier to nucleation or to mixing, though a bare metal atom reaches a compound only through its pure solid, and one atomic layer of the earlier film can react in each cycle, or in the whole of a reactant's run by itself. Many windows rest on that depth. Bare foreign adatoms that are under 1e-20 a site name no solid, unless the face also holds islands of them, or bare carbon chains. A gas whose solids weren't calculated is assumed to have another halide's vapour pressure: TiI3 takes TiBr3's and TiI4 takes TiBr4's. In rev-vdW-DF2 at 300 °C, 37 pairs of one metal's like chlorides, bromides and iodides, of which at least one was under 100 Pa, differed by a mean 0.8 powers of ten (6% of the free energy of vaporisation), and Mo's and Rh's fluorides by up to 4.", "crowding": "A fragment's binding weakens as in DFT's layers of it, or of one with the same two or more atoms other than H, and steeply beyond the densest, which a small cell can make too sharp for a large ligand. Any other, and NH3, is raised by the layer's spreading pressure times its van der Waals footprint, and if it's volatile by at most its binding. Any attraction in DFT's layers is left out, unless single atoms gather into islands. A gas with a calculated vapour pressure counts as volatile above 1e-4 Pa, a sharp switch that can itself start or stop the growth. Only this cycle's own layers lend their curves, so another cycle on this face may crowd the same fragment differently. A molecule that may lie on top of the layer takes almost no room, so one that evaporates slowly can pile up past a layer. A metal complex's saddle is raised as its reactants are, and any other by the mean of its two sides. There are no hydrogen bonds between unlike species, so NH3 and H2O are hindered too much. In 5678 of our rev-vdW-DF2 calculations of a fragment or a saddle in a layer of another, made after this rule was chosen, the mean rise was 0.52 eV, and 0.80 eV by this rule, whose mean error was 0.50 eV (77% of the rises' mean size). 40% of those layers were of O, CO, Cl or F, and 75% on pure metals. A full layer can jam, since a step's products need their whole size in it, which can give a false lack of growth. Growth can be very sensitive to those sizes: making one residue 7% smaller cut one cycle's a hundredfold, and giving fragments that differ only in H their own sizes, in place of one, moved some onsets by over 200 K, in several functionals alike. The model also assumes that H crowds only H, that bare metal atoms crowd only each other, that a co-reactant's own O, N, halogen, Si, B, Al or Zn species crowd only each other (but for O beside a halide or oxide precursor), and that all the rest crowd each other. In DFT's layers those groups do crowd each other. The assumption stands in for a real layer's defects and for reactions on top of it, so the groups' amounts can add up to more than a real face holds. One further run has a single group. Where a layer was calculated in two cells, and its lone fragment binds more strongly in the wider one than in the narrower, that gain is left out, as is any smaller repulsion."}, "checks_against_measurements": ["This model missed our pass mark against published processes (70% of each outcome right, and temperatures within 50 K, better than guessing their median and 75% in order). So did an earlier version, whose cases guided its changes. It ran at its own doses, on flat faces, and is fitted to no case, but wasn't built blind to any. Growth counted, self-limited or not, at any temperature that the paper tried, unless one foreign solid stayed favoured. The figures are rev-vdW-DF2's. Its new cases are too few for a pass. Of 6 processes that grew the metal, it grew it in 3, but all of those are just old cases with one more dose. In 6 that grew an oxide or a nitride, it grew no metal, but nothing else either. For 7 precursors, its temperatures of decomposition were a mean 219 K from the published ones (42% of the absolute temperature; +162 K with its sign), or 120 K (23%; +40 K) if their carbon can become graphite, against 85 K for guessing their median. Many of the published ones are only upper bounds, and one is disputed. On the old cases, which are no test of the changes, it grew the metal in 19 of the 24 that did (RPBE in 4, and rev-vdW-DF2 in 2 if every adsorbate crowds every other), and wrongly in 3 of the 11 that didn't. It was off by 78 K (16%; +58 K) in 18 lowest reported temperatures of growth, against 47 K for guessing, and by 267 K (50%; +255 K) in 8 of decomposition, or 126 K (24%; +37 K) with graphite, against 86 K. Temperatures outside 50 to 650 °C count as those ends, and without graphite 9 of the 15 precursors didn't decompose below 650 °C. Most of the processes that grew the metal burn the ligands of Ru, Rh or Ir, and none confirms the model's growth from a chloride, or of a silicide or an aluminide.", "Against the tabulated enthalpies of 26 whole reactions of 12 precursors (halides, carbonyls and RuO₄), for each molecule of precursor, the mean absolute error was 1.57 eV (47% of the mean size) in rev-vdW-DF2, 1.59 (47%) in r²SCAN+rVV10, 1.94 (57%) in optB88-vdW and 1.76 (52%) in RPBE. Every one was too far uphill in every method, so the methods' spread doesn't show this error. VASP repeated three of them in all but RPBE, and was a further 0.05 to 0.36 eV uphill (2% to 13% of the error). In rev-vdW-DF2, 93 differences between them of over 0.3 eV (5.1 on average) were 15% off, and 95% had the right sign. So rev-vdW-DF2 missed our pass mark (0.5 eV and 15%). For 3 that burn two precursors' ligands, the mean absolute error was 5.53 eV (8.9% of the mean size) in rev-vdW-DF2, 4.46 (7.1%) in r²SCAN+rVV10, 5.67 (9.1%) in optB88-vdW and 4.88 (7.8%) in RPBE. So rev-vdW-DF2 missed our pass mark (the same).", "Against 15 barriers of small molecules on Ru, Rh, Ir and NiAl, derived from measurements (three are those of functionals that match molecular beams, one of them RPBE), the mean absolute error was 0.41 eV (46% of the mean size) in rev-vdW-DF2, 0.50 (55%) in r²SCAN+rVV10, 0.35 (39%) in optB88-vdW and 0.16 (18%) in RPBE. On average rev-vdW-DF2 put the 7 from the gas 0.56 eV (77%) too low, the 5 splittings on the surface 0.29 eV (31%) too low and the 3 recombinations 0.28 eV (22%) too high. In rev-vdW-DF2, 29 differences between them of over 0.2 eV (0.87 on average) were 58% off, and 86% had the right sign. So rev-vdW-DF2 missed our pass mark (0.2 eV and 25%, with differences under 50% off and 85% right in sign). RPBE met it. Trends between faces are barely tested. No measured case had a halogen, a precursor or a large ligand, or was on Mo or a silicide.", "Against 9 binding energies of H, O and small molecules on Ru, Rh and Ir, derived from measurements, the mean absolute error was 0.33 eV (29% of the mean size) in rev-vdW-DF2, 0.49 (43%) in r²SCAN+rVV10, 0.33 (29%) in optB88-vdW and 0.29 (25%) in RPBE. In rev-vdW-DF2, all of them were too strong. RPBE's error is mostly that of NH₃ and two alkanes, which it binds too weakly or not at all. In rev-vdW-DF2, 7 differences between them of over 0.2 eV (0.61 on average) were 25% off, and 100% had the right sign. So rev-vdW-DF2 missed our pass mark (0.2 eV and 25%, with differences under 50% off and 85% right in sign). Trends between faces are barely tested. No measured case had a halogen, a precursor or a large ligand, or was on Mo or a compound."], "this_network": {"fragments": 69, "steps": {"with a saddle": 79, "with no saddle on their lowest proposed path": 3, "with an estimated top": 1, "dropped, since a fragment of theirs falls apart by itself": 1, "left out for want of a value": 1}, "layers": 10, "left_out": ["AlI* + H* → Al* + HI*"]}, "how_steps_are_given": "Each functional's list is the reaction energy and the barrier (electronic, in eV), and log10 of the rate constant per second at 200, 300 and 400 °C. All are for the bare face, and count from reactants that lie apart, so crowding changes them. A rate is the constant times each reactant's coverage, and a landing's is for one site at its dose's pressure. The bonds and the prefactor are rev-vdW-DF2's, and the prefactor goes with the electronic barrier at 300 °C. The lists of fastest steps rank only scissions, chosen transfers and desorption, and not additions or most other reverse steps, which may be faster.", "cycle": {"simulation": "rev-vdW-DF2's at 400 °C", "outcome": "etching, with solid C favoured; a dose converts or removes nearly all of the main solid within reach, so the amounts may depend on that assumed depth", "route": "A closed route for one unit of film, which doesn't run at any useful rate. It's pieced together from the commonest steps in any of that simulation's cycles, with a preference for taking up a co-reactant and for ordinary by-products.", "net": {"reaction": "Ti(C6H6)2(g) + 1/2 [AlI3]2(g) + 9/2 H2(g) → TiAl(s) + C6H6(g) + 3 C2H4(g) + 3 HI(g)", "electronic energy, and free energy at 200, 300 and 400 °C with each gas at 1 bar, in eV": {"rev-vdW-DF2": [3.21, 2.27, 2.01, 1.77], "r²SCAN+rVV10": [3.29, 2.36, 2.09, 1.85], "optB88-vdW": [3.35, 2.41, 2.14, 1.9], "RPBE": [2.02, 1.09, 0.82, 0.58]}, "agreement": "The functionals agree on the sign at 300 °C, where they differ by up to 1.32 eV, or 75% of its mean size.", "by_other_methods": {"about": "Enthalpy at 298 K, partly from measurement. The gases and the solid's free atoms are in each method, in Gaussians, with rev-vdW-DF2's vibrations. The atoms condense by their elements' measured enthalpies of sublimation (CRC Handbook, 2000), and a compound forms from its elements in rev-vdW-DF2. It has no spin–orbit coupling, whose lowering of a heavy atom would put deposition further downhill. No rate or simulation uses it. Against the tabulated enthalpies of 12 reductions of gaseous halides and oxides by H₂, the mean absolute error was 0.46 eV (20% of the mean size) in ωB97M-V, 0.55 (23%) in ωB97M(2) and 0.35 (15%) in CCSD(T). So ωB97M-V missed our pass mark (0.5 eV and 15%). On the 26 reactions by which the slabs' methods were checked, the mean absolute error was 0.72 eV (21% of the mean size) in ωB97M-V, 0.85 (25%) in ωB97M(2) and 0.32 (9.4%) in CCSD(T). On the 3 that burn ligands, the mean absolute error was 1.68 eV (2.7% of the mean size) in ωB97M-V, 1.68 (2.7%) in ωB97M(2) and 0.32 (2.1%) in CCSD(T) (on the 1 that gave a value). No scored case had Rh or Ir.", "enthalpy_at_25_°C_eV": {"CCSD(T)": 3.45, "ωB97M-V": 2.42, "ωB97M(2)": 3.36}}}, "doses": [{"dose": "Ti(C6H6)2", "sum": "1/2 TiAl(s) + Ti(C6H6)2(g) → 1/2 Ti3Al(s) + C6H6(g) + 3 H2(g) + 6 C*", "steps": [{"step": "Ti(C6H6)2(g) → Ti(C6H6)2*", "rev-vdW-DF2": [-0.73, 0.0, 3.8, 3.7, 3.7], "r²SCAN+rVV10": [-0.75, 0.0, 3.8, 3.7, 3.7], "optB88-vdW": [-0.83, 0.0, 3.8, 3.7, 3.7], "RPBE": [0.14, 0.14, -2.1, -1.6, -1.2]}, {"step": "Ti(C6H6)2* → Ti(C6H6)* + C6H6*", "rev-vdW-DF2": [1.1, 0.8, 2.9, 4.3], "r²SCAN+rVV10": [-1.56, 1.14, 0.5, 2.6, 4.1], "optB88-vdW": [-1.52, 1.06, 1.3, 3.3, 4.7], "RPBE": [-1.4, 1.28, -1.0, 1.3, 3.0], "bonds_at_the_saddle": "Ti–C 2.26 Å", "log10_prefactor": 12.6}, {"step": "Ti(C6H6)* → Ti(cyclo[CCHCHCHCHCH])* + H*", "rev-vdW-DF2": [0.39, 1.83, -5.1, -2.0, 0.2], "r²SCAN+rVV10": [0.37, 1.9, -5.8, -2.6, -0.3], "optB88-vdW": [0.38, 1.87, -5.5, -2.4, -0.1], "RPBE": [0.55, 1.97, -6.6, -3.2, -0.8], "bonds_at_the_saddle": "C–H 1.71 Å", "log10_prefactor": 14.1}, {"step": "Ti(cyclo[CCHCHCHCHCH])* → Ti* + cyclo[CCHCHCHCHCH]*", "note": "Its lowest proposed path had no saddle. Any further barrier is the height of a pose on that path over the lowest one.", "rev-vdW-DF2": [1.77, 1.77, -4.7, -1.3, 1.1], "r²SCAN+rVV10": [1.97, 1.97, -6.9, -3.1, -0.4], "optB88-vdW": [1.68, 1.68, -3.8, -0.6, 1.7], "RPBE": [1.46, 1.46, -1.4, 1.4, 3.4], "log10_prefactor": 14.2}, {"step": "C6H6* → C6H6(g)", "rev-vdW-DF2": [0.48, 0.48, 10.5, 11.2, 11.6], "r²SCAN+rVV10": [0.5, 0.5, 10.3, 11.0, 11.5], "optB88-vdW": [0.56, 0.56, 9.6, 10.5, 11.1], "RPBE": [-0.19, 0.0, 13.0, 13.1, 13.1], "log10_prefactor": 15.4}, {"step": "cyclo[CCHCHCHCHCH]* → CHCHCHCHCHC*", "rev-vdW-DF2": [-0.39, 0.57, 7.2, 8.0, 8.5], "r²SCAN+rVV10": [-0.48, 0.56, 7.4, 8.1, 8.6], "optB88-vdW": [-0.28, 0.74, 5.4, 6.5, 7.2], "RPBE": [0.43, 1.39, -1.6, 0.7, 2.3], "bonds_at_the_saddle": "C–C 1.99 Å", "log10_prefactor": 13.0}, {"step": "CHCHCHCHCHC* → CHCHCHCHC* + CH*", "rev-vdW-DF2": [-0.81, 0.62, 6.7, 7.8, 8.6], "r²SCAN+rVV10": [-0.91, 0.64, 6.5, 7.6, 8.4], "optB88-vdW": [-0.81, 0.61, 6.8, 7.9, 8.7], "RPBE": [-0.74, 0.72, 5.7, 6.9, 7.9], "bonds_at_the_saddle": "C–C 2.16 Å", "log10_prefactor": 13.3}, {"step": "CHCHCHCHC* → CCHCHCHC* + H*", "rev-vdW-DF2": [-0.49, 0.34, 10.6, 11.0, 11.3], "r²SCAN+rVV10": [-0.54, 0.34, 10.5, 11.0, 11.3], "optB88-vdW": [-0.51, 0.36, 10.3, 10.8, 11.1], "RPBE": [-0.41, 0.38, 10.1, 10.7, 11.0], "bonds_at_the_saddle": "C–H 1.58 Å", "log10_prefactor": 14.0}, {"step": "CCHCHCHC* → CHCHC* + CHC*", "rev-vdW-DF2": [0.46, 1.47, -2.6, 0.0, 1.8], "r²SCAN+rVV10": [0.4, -3.0, -0.3, 1.6], "optB88-vdW": [0.5, 1.47, -2.6, 0.0, 1.8], "RPBE": [0.7, 1.52, -3.2, -0.5, 1.4], "bonds_at_the_saddle": "C–C 2.06 Å", "log10_prefactor": 12.9}, {"step": "CHCHC* → CHC* + CH*", "rev-vdW-DF2": [-0.46, 0.46, 8.5, 9.3, 9.9], "r²SCAN+rVV10": [-0.55, 0.45, 8.5, 9.3, 9.9], "optB88-vdW": [-0.51, 0.45, 8.6, 9.4, 9.9], "RPBE": [-0.42, 0.53, 7.8, 8.7, 9.4], "bonds_at_the_saddle": "C–C 2.00 Å", "log10_prefactor": 13.3}, {"step": "CHC* → CH* + C*", "times": "2", "rev-vdW-DF2": [-0.14, 0.9, 4.2, 5.8, 6.9], "r²SCAN+rVV10": [-0.23, 0.98, 3.3, 5.0, 6.3], "optB88-vdW": [-0.2, 0.86, 4.6, 6.1, 7.2], "RPBE": [-0.04, 0.95, 3.6, 5.3, 6.5], "bonds_at_the_saddle": "C–C 2.08 Å", "log10_prefactor": 13.7}, {"step": "CH* → C* + H*", "times": "4", "rev-vdW-DF2": [-0.02, 1.17, 1.8, 3.8, 5.1], "r²SCAN+rVV10": [-0.05, 1.23, 1.2, 3.2, 4.7], "optB88-vdW": [-0.04, 1.19, 1.6, 3.6, 5.0], "RPBE": [0.1, 1.26, 0.8, 3.0, 4.5], "bonds_at_the_saddle": "C–H 1.67 Å", "log10_prefactor": 14.0}, {"step": "2 H* → H2*", "times": "3", "rev-vdW-DF2": [1.09, 1.64, -3.6, -0.4, 1.8], "r²SCAN+rVV10": [1.23, 1.78, -5.1, -1.7, 0.7], "optB88-vdW": [1.04, 1.61, -3.3, -0.1, 2.0], "RPBE": [0.81, 1.47, -1.8, 1.0, 3.1], "bonds_at_the_saddle": "H–H 0.78 Å", "log10_prefactor": 14.0}, {"step": "H2* → H2(g)", "times": "3", "rev-vdW-DF2": [0.05, 0.05, 11.7, 11.6, 11.5], "r²SCAN+rVV10": [0.04, 0.04, 11.8, 11.7, 11.6], "optB88-vdW": [0.06, 0.06, 11.6, 11.5, 11.5], "RPBE": [0.0, 0.0, 12.2, 12.0, 11.9], "log10_prefactor": 12.0}, {"step": "Ti* → Ti(s)", "reaction_energy_eV": {"rev-vdW-DF2": -0.58, "r²SCAN+rVV10": -0.61, "optB88-vdW": -0.57, "RPBE": -0.46}}, {"step": "3/2 TiAl(s) → 1/2 Ti3Al(s) + Al*", "times": "1/3", "reaction_energy_eV": {"rev-vdW-DF2": 0.91, "r²SCAN+rVV10": 1.05, "optB88-vdW": 0.88, "RPBE": 0.95}}, {"step": "3 Ti(s) + Al* → Ti3Al(s)", "times": "1/3", "reaction_energy_eV": {"rev-vdW-DF2": -1.37, "r²SCAN+rVV10": -1.55, "optB88-vdW": -1.34, "RPBE": -1.4}}]}, {"dose": "AlI3", "sum": "1/2 Ti3Al(s) + 1/2 [AlI3]2(g) → 3/2 TiAl(s) + 3 I*", "steps": [{"step": "[AlI3]2(g) → 2 AlI2* + 2 I*", "times": "1/2", "note": "No minimum was found for AlI3*, whose pieces stand for it.", "rev-vdW-DF2": [-3.71, 0.0, 3.1, 1.4, 0.2], "r²SCAN+rVV10": [-3.8, 0.0, 4.0, 2.5, 1.1], "optB88-vdW": [-3.62, 0.0, 3.4, 1.7, 0.4], "RPBE": [-2.27, 0.0, -0.9, -1.9, -2.6]}, {"step": "AlI2* → AlI* + I*", "rev-vdW-DF2": [0.17, 0.22, 10.1, 10.5, 10.8], "r²SCAN+rVV10": [0.19, 0.25, 9.7, 10.2, 10.5], "optB88-vdW": [0.16, 0.21, 10.1, 10.5, 10.8], "RPBE": [0.13, 0.24, 9.9, 10.3, 10.6], "bonds_at_the_saddle": "Al–I 3.24 Å", "log10_prefactor": 12.4}, {"step": "AlI* → Al* + I*", "rev-vdW-DF2": [0.74, 0.77, 4.5, 5.9, 6.9], "r²SCAN+rVV10": [0.89, 0.95, 2.6, 4.3, 5.6], "optB88-vdW": [0.74, 0.77, 4.4, 5.9, 6.9], "RPBE": [0.85, 0.85, 3.9, 5.4, 6.5], "bonds_at_the_saddle": "Al–I 3.29 Å", "log10_prefactor": 12.7}, {"step": "1/2 Ti3Al(s) + Al* → 3/2 TiAl(s)", "reaction_energy_eV": {"rev-vdW-DF2": -0.91, "r²SCAN+rVV10": -1.05, "optB88-vdW": -0.88, "RPBE": -0.95}}]}, {"dose": "H2", "sum": "15/2 H2(g) + 6 C* + 3 I* → 3 C2H4(g) + 3 HI(g)", "steps": [{"step": "H2(g) → H2*", "times": "15/2", "rev-vdW-DF2": [-0.05, 0.0, 5.8, 5.7, 5.7], "r²SCAN+rVV10": [-0.04, 0.0, 5.8, 5.7, 5.7], "optB88-vdW": [-0.06, 0.0, 5.8, 5.7, 5.7], "RPBE": [0.0, 0.0, 5.8, 5.7, 5.7]}, {"step": "H2* → 2 H*", "times": "15/2", "rev-vdW-DF2": [-1.09, 0.55, 4.8, 5.8, 6.5], "r²SCAN+rVV10": [-1.23, 0.55, 4.8, 5.8, 6.5], "optB88-vdW": [-1.04, 0.57, 4.6, 5.6, 6.3], "RPBE": [-0.81, 0.66, 3.6, 4.8, 5.6], "bonds_at_the_saddle": "H–H 0.78 Å", "log10_prefactor": 10.6}, {"step": "C* + H* → CH*", "times": "3", "rev-vdW-DF2": [0.02, 1.19, 1.3, 3.4], "r²SCAN+rVV10": [0.05, 1.28, 0.3, 2.6, 4.2], "optB88-vdW": [0.04, 1.23, 0.8, 3.0, 4.6], "RPBE": [-0.1, 1.15, 1.6, 3.7, 5.2], "bonds_at_the_saddle": "C–H 1.67 Å", "log10_prefactor": 13.8}, {"step": "CH* + C* → CHC*", "times": "3", "rev-vdW-DF2": [0.14, 1.03, 2.0, 3.9, 5.2], "r²SCAN+rVV10": [0.23, 1.22, 0.0, 2.3, 3.9], "optB88-vdW": [0.2, 1.05, 1.8, 3.7, 5.1], "RPBE": [0.04, 1.0, 2.4, 4.2, 5.5], "bonds_at_the_saddle": "C–C 2.08 Å", "log10_prefactor": 13.0}, {"step": "CHC* + H* → CH2C*", "times": "3", "rev-vdW-DF2": [0.52, 1.07, 1.6, 3.6, 5.0], "r²SCAN+rVV10": [0.59, 1.12, 1.1, 3.2, 4.7], "optB88-vdW": [0.48, 1.12, 1.0, 3.2, 4.6], "RPBE": [0.3, 1.01, 2.2, 4.1, 5.4], "bonds_at_the_saddle": "C–H 1.27 Å", "log10_prefactor": 13.0}, {"step": "CH2C* + H* → CH2CH*", "times": "3", "rev-vdW-DF2": [0.44, 0.75, 4.7, 6.1, 7.1], "r²SCAN+rVV10": [0.48, 0.8, 4.2, 5.7, 6.8], "optB88-vdW": [0.46, 0.79, 4.3, 5.8, 6.8], "RPBE": [0.35, 0.7, 5.2, 6.6, 7.5], "bonds_at_the_saddle": "C–H 1.57 Å", "log10_prefactor": 12.7}, {"step": "CH2CH* + H* → C2H4*", "times": "3", "rev-vdW-DF2": [0.73, 1.06, 1.8, 3.7, 5.1], "r²SCAN+rVV10": [0.72, 1.11, 1.3, 3.3, 4.7], "optB88-vdW": [0.74, 1.11, 1.2, 3.3, 4.7], "RPBE": [0.7, 1.14, 1.0, 3.1, 4.5], "bonds_at_the_saddle": "C–H 1.51 Å", "log10_prefactor": 13.1}, {"step": "C2H4* → C2H4(g)", "times": "3", "rev-vdW-DF2": [0.31, 0.31, 13.0, 13.1, 13.1], "r²SCAN+rVV10": [0.42, 0.42, 12.7, 13.1, 13.1], "optB88-vdW": [0.23, 0.23, 13.0, 13.1, 13.1], "RPBE": [-0.53, 0.0, 13.0, 13.1, 13.1], "log10_prefactor": 15.8}, {"step": "H* + I* → HI*", "times": "3", "note": "Its top isn't a converged saddle, but is held where a learned potential's was.", "rev-vdW-DF2": [1.74, 1.81, 0.9], "r²SCAN+rVV10": [1.87, 1.92, -6.0, -2.4, 0.1], "optB88-vdW": [1.74, 1.82, -5.0, -1.6, 0.8], "RPBE": [1.58, 1.6, -2.8, 0.3, 2.4], "log10_prefactor": 14.4}, {"step": "HI* → HI(g)", "times": "3", "rev-vdW-DF2": [0.29, 0.29, 11.8, 12.2, 12.4], "r²SCAN+rVV10": [0.27, 0.27, 12.0, 12.3, 12.6], "optB88-vdW": [0.33, 0.33, 11.4, 11.8, 12.1], "RPBE": [-0.02, 0.0, 13.0, 13.1, 13.1], "log10_prefactor": 14.7}]}]}, "competing_reactions": {"fastest_steps_of_each_reactant_and_ligand": {"Ti(C6H6)2*": [{"step": "Ti(C6H6)2* → Ti(C6H6)2(g)", "rev-vdW-DF2": [0.73, 0.73, 9.6, 10.8, 11.5], "r²SCAN+rVV10": [0.75, 0.75, 9.4, 10.6, 11.4], "optB88-vdW": [0.83, 0.83, 8.5, 9.9, 10.8], "RPBE": [-0.14, 0.0, 13.0, 13.1, 13.1], "log10_prefactor": 17.2}, {"step": "Ti(C6H6)2* → Ti(cyclo[CCHCHCHCHCH])(C6H6)* + H*", "rev-vdW-DF2": [-1.11, 0.73, 5.7, 6.8, 7.6], "r²SCAN+rVV10": [-1.24, 0.74, 5.6, 6.7, 7.5], "optB88-vdW": [-1.12, 0.73, 5.7, 6.8, 7.6], "RPBE": [-0.65, 0.86, 4.3, 5.7, 6.6], "bonds_at_the_saddle": "C–H 1.53 Å", "log10_prefactor": 13.2}, {"step": "Ti(C6H6)2* → Ti(C6H6)* + C6H6*", "values": "as above"}], "H2*": [{"step": "H2* → H2(g)", "values": "as above"}, {"step": "H2* → 2 H*", "values": "as above"}], "C6H6*": [{"step": "C6H6* → C6H6(g)", "values": "as above"}, {"step": "C6H6* → cyclo[CCHCHCHCHCH]* + H*", "rev-vdW-DF2": [0.2, 1.37, -0.4, 1.9, 3.4], "r²SCAN+rVV10": [0.19, 1.43, -1.0, 1.4, 3.0], "optB88-vdW": [0.23, 1.43, -1.0, 1.4, 3.0], "RPBE": [0.35, 1.4, -0.7, 1.6, 3.2], "bonds_at_the_saddle": "C–H 1.45 Å", "log10_prefactor": 13.9}, {"step": "C6H6* → CHCHCHCHCHCH*", "rev-vdW-DF2": [0.41, 1.31, -1.2, 0.8, 2.3], "r²SCAN+rVV10": [0.36, 1.33, -1.4, 0.6, 2.1], "optB88-vdW": [0.57, 1.53, -3.6, -1.2, 0.6], "RPBE": [1.31, 2.2, -10.8, -7.1, -4.4], "bonds_at_the_saddle": "C–C 1.99 Å", "log10_prefactor": 12.3}]}, "the_precursor_alone": {"about": "One dose and purge of the precursor on the clean face at 400 °C, in rev-vdW-DF2's simulation.", "gases_given_off_less_taken_up_per_nm2": {"H2(g)": 2.2, "Ti(C6H6)2(g)": -0.38}, "left_on_each_nm2": {"C*": 4.4, "Ti*": 0.16, "C2*": 0.064}, "one_of_its_routes": "1/2 TiAl(s) + Ti(C6H6)2(g) → 1/2 Ti3Al(s) + 6 H2(g) + 12 C*", "steps": [{"step": "Ti(C6H6)2(g) → Ti(C6H6)2*", "values": "as above"}, {"step": "Ti(C6H6)2* → Ti(cyclo[CCHCHCHCHCH])(C6H6)* + H*", "values": "as above"}, {"step": "Ti(cyclo[CCHCHCHCHCH])(C6H6)* → Ti(C6H6)* + cyclo[CCHCHCHCHCH]*", "rev-vdW-DF2": [-0.19, 0.16, 11.0, 11.3, 11.5], "r²SCAN+rVV10": [-0.13, 0.22, 10.4, 10.8, 11.1], "optB88-vdW": [-0.17, 0.16, 11.0, 11.3, 11.5], "RPBE": [-0.4, 0.11, 11.5, 11.7, 11.9], "bonds_at_the_saddle": "Ti–C 3.30 Å", "log10_prefactor": 12.7}, {"step": "Ti(C6H6)* → Ti(cyclo[CCHCHCHCHCH])* + H*", "values": "as above"}, {"step": "Ti(cyclo[CCHCHCHCHCH])* → Ti* + cyclo[CCHCHCHCHCH]*", "values": "as above"}, {"step": "cyclo[CCHCHCHCHCH]* → CHCHCHCHCHC*", "times": "2", "values": "as above"}, {"step": "CHCHCHCHCHC* → CHCHCHCHC* + CH*", "times": "2", "values": "as above"}, {"step": "CHCHCHCHC* → CCHCHCHC* + H*", "times": "2", "values": "as above"}, {"step": "CCHCHCHC* → CHCHC* + CHC*", "times": "2", "values": "as above"}, {"step": "CHCHC* → CHC* + CH*", "times": "2", "values": "as above"}, {"step": "CHC* → CH* + C*", "times": "4", "values": "as above"}, {"step": "CH* → C* + H*", "times": "8", "values": "as above"}, {"step": "2 H* → H2*", "times": "6", "values": "as above"}, {"step": "H2* → H2(g)", "times": "6", "values": "as above"}, {"step": "Ti* → Ti(s)", "values": "as above"}, {"step": "3/2 TiAl(s) → 1/2 Ti3Al(s) + Al*", "times": "1/3", "values": "as above"}, {"step": "3 Ti(s) + Al* → Ti3Al(s)", "times": "1/3", "values": "as above"}]}, "by_thermodynamics": {"about": "Each reactant's most favourable overall reaction by itself or with the film, whatever its rate, among the calculated solids and this network's gases, by rev-vdW-DF2's free energy at 300 °C.", "Ti(C6H6)2": {"reaction": "34 TiAl(s) + Ti(C6H6)2(g) → 17 TiAl2(s) + 6 TiH2(s) + 12 TiC(s)", "electronic energy, and free energy at 200, 300 and 400 °C with each gas at 1 bar, in eV": {"rev-vdW-DF2": [-26.85, -25.67, -25.19, -24.73], "r²SCAN+rVV10": [-28.77, -27.59, -27.11, -26.65], "optB88-vdW": [-27.02, -25.85, -25.37, -24.91], "RPBE": [-19.79, -18.62, -18.14, -17.68]}, "agreement": "The functionals agree on the sign at 300 °C, where they differ by up to 8.97 eV, or 37% of its mean size."}, "AlI3": {"reaction": "5/2 TiAl(s) + AlI3(g) → 7/4 TiAl2(s) + 3/4 TiI4(g)", "electronic energy, and free energy at 200, 300 and 400 °C with each gas at 1 bar, in eV": {"rev-vdW-DF2": [-0.89, -0.61, -0.55, -0.5], "r²SCAN+rVV10": [-0.98, -0.7, -0.65, -0.6], "optB88-vdW": [-0.83, -0.56, -0.5, -0.45], "RPBE": [-0.82, -0.54, -0.49, -0.44]}, "agreement": "The functionals agree on the sign at 300 °C, where they differ by up to 0.16 eV, or 29% of its mean size."}, "H2": {"reaction": "2 TiAl(s) + H2(g) → TiAl2(s) + TiH2(s)", "electronic energy, and free energy at 200, 300 and 400 °C with each gas at 1 bar, in eV": {"rev-vdW-DF2": [-1.23, -0.45, -0.31, -0.16], "r²SCAN+rVV10": [-1.34, -0.57, -0.42, -0.27], "optB88-vdW": [-1.23, -0.45, -0.31, -0.16], "RPBE": [-0.86, -0.08, 0.07, 0.22]}, "agreement": "The functionals disagree on the sign at 300 °C, where they differ by up to 0.49 eV, or 177% of its mean size."}}, "decomposition_in_the_gas": {"method": "Single points in Gaussian bases in our DFT code, on PBE0-D3(BJ) structures, for the single steps that a search with the learned potential OrbMol-v2 found likeliest. Saddles have transition-state theory's rates, and bonds that break without one a ceiling, from rejoining at every collision. The rates are for 10 Pa of the vapour in 100 Pa of N2, and are forward ones alone, so less is lost where the products rejoin. Surfaces, chains and routes of several steps aren't counted, and can be far faster. Against 5 measured rates of silanes' and aluminium alkyls' eliminations at high pressure, the rates were off by a mean factor of 18.1 in ωB97M-V, 19.8 in PBE0-D3(BJ) and 86.0 in r²SCAN-D4. As free-energy barriers, in ωB97M-V, 8 differences between them of over 0.2 eV (0.68 on average) were 29% off, and 100% had the right sign. So ωB97M-V missed our pass mark (tenfold, with differences under 50% off and 85% right in sign). No transition metal's rate was checked, nor the slowing at low pressure. These rates aren't in the simulation.", "Ti(C6H6)2": {"fastest_at_400_°C": "Ti(C6H6)2 → Ti(C6H6) + C6H6", "doubts": ["Some of these results are doubtful; see the notes after them."], "log10 of a ceiling on the calculated channels' forward rate per second at 200, 300 and 400 °C": {"ωB97M-V": [-10.7, -5.3], "PBE0-D3(BJ)": [-13.1, -7.3, -3.2], "r²SCAN-D4": [-14.2, -8.2, -4.0], "ωB97M(2)": [-18.5, -11.7, -7.0], "CCSD(T)": [-18.9, -12.1, -7.3]}, "notes_on_the_results": {"doubts": ["The fastest channel, Ti(C6H6)2 → Ti(C6H6) + C6H6, needs a change of spin, so its real rate may be lower by many powers of ten.", "ωB97M-V's energy of Ti(C6H6)2 → Ti(C6H6) + C6H6 is 75 kJ/mol below CCSD(T)'s 360 (both electronic), so the main value is unsure.", "The energy of Ti(C6H6)2 → Ti(C6H6) + C6H6 by ωB97M(2) lies 39 kJ/mol outside the other functionals' 286 to 318 (all electronic). Either side may be wrong."]}}, "AlI3": {"fastest_at_400_°C": "AlI3 → AlI2 + I", "log10 of a ceiling on the calculated channels' forward rate per second at 200, 300 and 400 °C": {"ωB97M-V": [-21.0, -15.3, -11.3], "PBE0-D3(BJ)": [-20.9, -15.2, -11.2], "r²SCAN-D4": [-20.4, -14.8, -10.9], "ωB97M(2)": [-22.0, -16.1, -12.0], "CCSD(T)": [-21.9, -16.1, -12.0]}, "notes_on_the_results": {"doubts": ["The splitting of Al2I6 isn't counted as decomposition. In ωB97M-V, 14.1% of the formula units in 10 Pa are single AlI3 at 100 °C, and 100% at 400 °C. The total lacks their reactions with each other, and the oligomers' own channels."]}}, "H2": {"fastest_at_400_°C": "H2 → 2 H", "log10 of a ceiling on the calculated channels' forward rate per second at 200, 300 and 400 °C": {"ωB97M-V": [-39.8, -31.6, -25.8], "PBE0-D3(BJ)": [-38.0, -30.1, -24.5], "r²SCAN-D4": [-39.4, -31.3, -25.6], "ωB97M(2)": [-39.8, -31.6, -25.8], "CCSD(T)": [-40.2, -31.9, -26.1]}}}}, "simulated_growth": {"about": "Simulated every 25 °C. Growth is the metal's atoms a nm² in the last cycle, and counts from 0.15. It's unlimited, as in chemical vapour deposition, if it's over 30 or if a dose of the precursor by itself still deposits over a quarter as much after 200 to 1,900 s of it, on the shared steps, which lack any traps or routes that this cycle's add. That deposit may then still be changing, by tenfold or more. What one reactant deposits otherwise is named at about that share, and etching is a net loss of the metal. Such rates assume an endless supply of gas. Self-limited growth needn't be saturated, since the cycle may clear the residues that stop a reactant by itself. A window is where growth is self-limited, the metal's share of the deposit is within 9 at.% of the film's, the precursor doesn't go on depositing with its residues, and no foreign solid is named. One is named only if it's favoured at the end of every dose (in unlimited growth, of the precursor's), among the elements and the incomplete set of compounds, nearly all binary, that were calculated. The face also has to hold over one atom a nm² of each of its foreign elements, even if only in whole ligands, so a solid may be favoured within a window too. Of several, the one that gains most for each of its atoms is named, though another may be more stable. All four functionals put every checked deposition from a halide, a carbonyl or RuO4 too far uphill, by about half of its enthalpy's mean size, so a lack of growth, or etching, may be false even where they agree.", "doubt": "The precursor's carbon has no sink in the model's main runs, so any that stays shuts the face, and limits the growth by assumption. A lack of deposition by the precursor alone, or a window's upper end, is therefore no sign that it's stable. In the other limit, if its carbon can also become graphite with no barrier, which may be too easy, the precursor alone first goes on depositing at 325 °C in rev-vdW-DF2. Only bare C atoms and chains become graphite, so any other fragments can jam the face, and delay that by over 100 K. In rev-vdW-DF2 at 350 to 400 °C a dose converts or removes nearly all of the main solid in the one layer within reach, so with a deeper reach it might go on. Near or below the simulated amounts of C* and I*, DFT's layers rebuild the face or react, so their saturation is unsure, and a real face may go on reacting.", "rev-vdW-DF2": {"outcomes": {"50 to 175 °C": "no growth of TiAl, with solid TiC favoured", "200 to 325 °C": "etching, with solid TiC favoured", "350 °C": "etching, with solid TiC favoured; a dose converts or removes nearly all of the main solid within reach, so the amounts may depend on that assumed depth", "375 to 650 °C": "etching, with solid C favoured; a dose converts or removes nearly all of the main solid within reach, so the amounts may depend on that assumed depth"}, "°C": [100, 150, 200, 250, 300, 350, 400], "Ti in a cycle": [-0.0059, -0.024, -0.21, -0.4, -0.93, -7.5, -7.5], "Al in a cycle": [0.006, -0.024, -0.21, -0.4, -0.93, -7.5, -7.5], "Ti from the precursor alone, with no sink for its carbon": [0, 0, 0, 0, 0.018, 0, 0], "Ti from the precursor alone, if its residues can form solids, and its carbon graphite, with no barrier": [0, 0, 0, 0, 0.044, 0.49, 1.8], "C left in broken ligands by its first dose": [5.4, 5.2, 5.1, 4.8, 3.8, 3.9, 4.5], "at_175_°C_where_the_cycles_give_no_growth": {"left_on_each_nm2": {"H*": 4.6, "AlI*": 3.2, "C*": 1.9}}}, "r²SCAN+rVV10": {"outcomes": {"50 to 225 °C": "no growth of TiAl, with solid TiC favoured", "250 to 350 °C": "etching, with solid TiC favoured", "375 to 400 °C": "no growth of TiAl, with solid TiC favoured", "425 to 450 °C": "etching, with solid TiC favoured", "475 °C": "etching, with solid TiC favoured; a dose converts or removes nearly all of the main solid within reach, so the amounts may depend on that assumed depth", "500 to 650 °C": "etching, with solid C favoured; a dose converts or removes nearly all of the main solid within reach, so the amounts may depend on that assumed depth"}, "°C": [100, 150, 200, 250, 300, 350, 400], "Ti in a cycle": [0, 0, -0.043, -0.18, -0.34, -0.24, -0.13], "Al in a cycle": [0, 0, -0.043, -0.18, -0.34, -0.24, -0.13], "Ti from the precursor alone, with no sink for its carbon": [0, 0, 0, 0, 0, 0.02, 0], "Ti from the precursor alone, if its residues can form solids, and its carbon graphite, with no barrier": [0, 0, 0, 0, 0], "C left in broken ligands by its first dose": [5.6, 5.4, 5.1]}, "optB88-vdW": {"outcomes": {"50 to 150 °C": "no growth of TiAl, with solid TiC favoured", "175 to 275 °C": "etching, with solid TiC favoured", "300 to 325 °C": "etching, with solid TiC favoured; a dose converts or removes nearly all of the main solid within reach, so the amounts may depend on that assumed depth", "350 to 650 °C": "etching, with solid C favoured; a dose converts or removes nearly all of the main solid within reach, so the amounts may depend on that assumed depth"}, "°C": [100, 150, 200, 250, 300, 350, 400], "Ti in a cycle": [-0.0083, -0.054, -0.35, -0.58, -7.5, -7.5], "Al in a cycle": [0.0076, -0.054, -0.35, -0.58, -7.5, -7.5], "Ti from the precursor alone, with no sink for its carbon": [0, 0, 0, 0, 0.016, 0, 0], "Ti from the precursor alone, if its residues can form solids, and its carbon graphite, with no barrier": [0, 0, 0, 0, 0.07, 0.81, 2.8], "C left in broken ligands by its first dose": [7.8, 8.7, 8.5, 7.6, 6.7, 7.4, 9.7], "at_150_°C_where_the_cycles_give_no_growth": {"left_on_each_nm2": {"H*": 4.3, "Ti(C6H6)*": 1.6}}}, "RPBE": {"outcomes": {"50 to 200 °C": "no growth of TiAl", "225 to 250 °C": "etching", "275 to 650 °C": "etching; a dose converts or removes nearly all of the main solid within reach, so the amounts may depend on that assumed depth"}, "°C": [100, 150, 200, 250, 300, 350, 400], "Ti in a cycle": [0, -0.0086, -0.084, -0.93, -7.5, -7.5, -7.5], "Al in a cycle": [0, -0.0084, -0.084, -0.93, -7.5, -7.5, -7.5], "Ti from the precursor alone, with no sink for its carbon": [0, 0, 0, 0, 0, 0, 0], "Ti from the precursor alone, if its residues can form solids, and its carbon graphite, with no barrier": [0, 0, 0, 0, 0, 0, 0], "C left in broken ligands by its first dose": [0, 0, 0, 0, 0, 0, 0], "at_200_°C_where_the_cycles_give_no_growth": {"left_on_each_nm2": {"AlI*": 2.8, "Al*": 0.76, "H*": 0.38}}}, "rev-vdW-DF2, if every adsorbate crowds every other": {"50 to 250 °C": "no growth of TiAl, with solid TiC favoured", "275 to 325 °C": "etching, with solid TiC favoured", "350 to 400 °C": "etching, with solid TiC favoured; a dose converts or removes nearly all of the main solid within reach, so the amounts may depend on that assumed depth", "425 to 650 °C": "etching, with solid C favoured; a dose converts or removes nearly all of the main solid within reach, so the amounts may depend on that assumed depth"}, "rev-vdW-DF2, if a metal atom can join or leave the film with one halogen, as at a kink": {"50 to 175 °C": "no growth of TiAl, with solid TiC favoured", "200 to 300 °C": "etching, with solid TiC favoured", "325 to 350 °C": "etching, with solid TiC favoured; a dose converts or removes nearly all of the main solid within reach, so the amounts may depend on that assumed depth", "375 to 650 °C": "etching, with solid C favoured; a dose converts or removes nearly all of the main solid within reach, so the amounts may depend on that assumed depth"}}, "one_simulated_cycle": {"about": "Cycle 100 of rev-vdW-DF2's simulation at 400 °C, on each nm². Only the largest amounts are given.", "doses": [{"dose": "Ti(C6H6)2", "gases_given_off_less_taken_up": {"H2(g)": 0.016}, "left_after_its_purge": {"C*": 12, "Ti*": 0.071}, "change_in_solids": {"TiAl(s)": -0.21, "TiAl2(s)": 0.064}}, {"dose": "AlI3", "gases_given_off_less_taken_up": {"AlI(g)": 27, "AlI3(g)": -20, "TiI3(g)": 5.5, "TiI4(g)": 2.0, "I2(g)": 0.27, "I(g)": 0.046, "AlHI2(g)": 0.015}, "left_after_its_purge": {"C*": 12, "I*": 6.5}, "change_in_solids": {"TiAl(s)": -7.3, "TiAl2(s)": -0.064}}, {"dose": "H2", "gases_given_off_less_taken_up": {"HI(g)": 6.4, "H2(g)": -3.2}, "left_after_its_purge": {"C*": 12}, "change_in_solids": {}}]}, "simulated_window_up_to_400_°C": {"rev-vdW-DF2": "none", "r²SCAN+rVV10": "none", "optB88-vdW": "none", "RPBE": "none", "agreement": "No functional has one.", "rev-vdW-DF2, if every adsorbate crowds every other": "none", "rev-vdW-DF2, if the steps whose tops weren't found have no barrier": "none", "rev-vdW-DF2, if a metal atom can join or leave the film with one halogen, as at a kink": "none"}}